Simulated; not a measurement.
{"formula": "CaCu4Ag", "space_group": "F-43m", "property": "optical response and colour of a metal", "method": {"name": "r²SCAN", "program": "dft", "known_error": "In our tests on 21 metals, its reflectance near 633 nm missed the measured one by 4 percentage points in the median, but by 19 to 28 in copper, TiN and AuAl₂, and in an earlier test by 38 in VN."}, "notes": ["The spectrum is that of independent particles, without local fields or spin–orbit coupling. The free electrons' damping isn't calculated, but taken as 0.1 eV. The transitions between bands are smeared by 0.1 eV, and their lifetimes, which would smooth peaks and dips, are left out.", "A reflectance is a flat surface's at normal incidence, and the colour is that of its mirror reflection in daylight. They and ε are means over polarisations. The film is free-standing and has that mean ε, and the sunlight is AM1.5G. The sphere is far smaller than the wavelength, and a value for a range is a mean over photon energy.", "r²SCAN puts the filled d bands of Cu too high, so any transitions from them begin too low, in a true metal by some tenths of an eV.", "The lowest plasmon is taken as the first energy at which ε₁ rises through zero with an ε₂ under 2, or under 5 if that zero is sharp. The strongest peak of energy loss can lie far higher. Over 8 eV ε₁ often grazes zero, so the plasmon can be many eV wide, and another zero could have counted. Its energy hasn't been tested against measurement."], "structure": {"cell": {"a": 7.108}, "sites": [["Ca", "4a", 0, 0, 0], ["Cu", "16e", 0.624, 0.624, 0.624], ["Ag", "4c", 0.25, 0.25, 0.25]], "relaxed_in": "r²SCAN", "starting_structure": "a calculated one from the Alexandria database"}, "values": {"unscreened_plasma_energy_of_free_electrons_eV": 5.44, "lowest_plasmon_eV": 9.22, "interband_onset_eV": null, "reflectance_percent": {"450 nm": 59, "550 nm": 58, "633 nm": 61, "650 nm": 63}, "permittivity_at_633_nm": {"ε1": -7.5, "ε2": 12}, "interband_ε2": {"0.5 eV": 48, "0.75 eV": 48, "1 eV": 47, "1.25 eV": 28, "1.5 eV": 17, "2 eV": 12, "3 eV": 8.1, "5 eV": 4.3}, "plasmonic_quality_−ε1/ε2_at_633_nm": 0.63, "colour_CIELAB": {"L*": 81, "a*": 3, "b*": 0, "C*": 3}, "sunlight_absorbed_by_an_opaque_piece_percent": 31, "daylight_through_a_10_nm_film_percent": 33, "absorption_of_a_small_sphere_in_water_um2_per_um3": {"400 to 700 nm": 23, "700 to 1350 nm": 3.9}, "mean_interband_ε2_from_800_to_2500_nm": 38}, "ground_state": {"method": "r²SCAN", "program": "dft", "energy_above_hull_meV_per_atom": 24, "magnetic_order": "none"}, "notes_on_the_results": {"notes": ["With the transitions between bands, the lowest plasmon lies at 9.22 eV, where the mean ε₁ rises through zero and ε₂, with the free electrons' part, is 1.5.", "The mean ε₂ of the transitions between bands is already over 1 at 0.3 eV, the lowest energy that is looked at, so no onset is given. A clear window, in which it stays under 1 just above the plasmon, is looked for only where the plasmon lies under 5 eV.", "The absorption of a small sphere of it in water has no strong, clear peak between 0.5 and 5 eV, but rises to 99 μm² per μm³ by 5 eV. The sphere's plasmon needs ε₁ near −3.5 and a small ε₂."]}, "run_times": {"this_property": ["r²SCAN single point with independent-particle optics (6 atoms, 9×9×9 k-mesh, 87 bands, k·p interpolation between the k-points): 22 s on 4 vCPUs (AMD EPYC)."]}}